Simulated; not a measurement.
{"formula": "LaPO4", "space_group": "P6_222", "property": "lattice thermal conductivity", "of": {"temperature_K": 600}, "method": {"name": "the phonons' Boltzmann equation with three-phonon, four-phonon and isotope scattering, and wave-like tunnelling between branches, on forces from r²SCAN", "program": "The DFT code, phono3py 4.13 and FourPhonon 1.3, with our own scripts for the force constants", "known_error": "In our test of r²SCAN near 300 K on 44 crystals that are bonded in three dimensions, it lay typically 13% above single crystals' measured values and 50% above polycrystals', and one in ten was off by a factor of 2."}, "notes": ["The crystal is taken as perfectly ordered, and any mixing of its elements on one kind of site, as in a solid solution, would usually lower the conductivity, and greatly if their masses differ widely.", "The conductivity is a mean over directions, for the perfect lattice as it is at 0 K, whether or not that survives to this temperature.", "The force constants were fitted to the forces in 78 randomly displaced supercells, with Born charges found by perturbation theory with r²SCAN.", "The strongest bonds set the cubic forces' share, which says little of a loosely held atom.", "The carriers' medians are weighted by the heat that each mode carries, and that of the free path needn't be the product of the other two. These medians follow whichever modes still carry the heat, so more scattering can raise them.", "Branches are counted from the lowest at each wavevector.", "The phonons' mesh has 441 wavevectors, and a listed mode's share of the heat is that of all its equivalent wavevectors together. The modes nearest Γ also stand for the longer waves that the mesh misses, so their shares, and those of the lowest frequencies, depend on the mesh. The four-phonon rates are sampled at random, so the lifetime and share of a mode that is scattered mostly that way can be far off.", "Tunnelling between branches is in the conductivity, and is left out of the shares of the heat and of the medians.", "The grains' walls are taken to scatter every phonon. The values by axis within one grain have the bulk crystal's tunnelling.", "Wavevectors q are in the reciprocal axes of the conventional cell.", "The remaining notes are on the crystal's structure and ground state.", "A real form can lie above another if it is made at high pressure or temperature. DFT can also misrank two forms, as r²SCAN puts rutile above anatase, and hcp Co above bcc.", "The gap in r²SCAN is typically 20 to 30% too narrow, by our tests."], "caution": "Some of these results are doubtful; see the notes after them.", "values": {"conductivity_W_per_m_K": 2.2, "conductivity_by_axis_W_per_m_K": {"a": 1.8, "b": 1.8, "c": 3.1}, "isotopically_pure_conductivity_W_per_m_K": 2.2, "conductivity_in_100_nm_grains_W_per_m_K": 1.9, "conductivity_by_axis_within_one_100_nm_grain_W_per_m_K": {"a": 1.6, "b": 1.6, "c": 2.5}, "frequency_below_which_heat_is_carried_in_100_nm_grains_cm-1": {"50%": 59, "90%": 293}, "percent_of_heat_by_the_lowest_three_branches_in_100_nm_grains": 57, "lattice_thermal_diffusivity_mm2_per_s": 1.0, "isochoric_heat_capacity_MJ_per_m3_K": 2.22, "heat_carriers": {"median_free_path_nm": 12, "median_speed_km_per_s": 2.8, "median_lifetime_ps": 3.9, "percent_of_heat_capacity_that_carries_half_the_heat": 1.2}, "frequency_below_which_heat_is_carried_cm-1": {"50%": 53, "90%": 219}, "percent_of_heat_by_frequency_cm-1": {"0 to 100": 78, "100 to 200": 11, "200 to 300": 2, "300 to 400": 1, "400 to 500": 1, "500 to 600": 2, "over 600": 4}, "percent_of_heat_by_branch": {"1": 25, "2": 29, "3": 8, "4": 15, "5": 1, "6": 1, "7 to 54": 21}, "modes_that_carry_the_most_heat": [{"branch": 2, "at": "q = (1/7, 0, 0)", "equivalent_wavevectors": 6, "frequency_cm-1": 22, "speed_km_per_s": 2.8, "lifetime_ps": 43, "percent_of_heat": 6.9}, {"branch": 4, "at": "q = (1/7, 0, 1/9)", "equivalent_wavevectors": 12, "frequency_cm-1": 57, "speed_km_per_s": 5.7, "lifetime_ps": 4.3, "percent_of_heat": 4.7}, {"branch": 4, "at": "q = (1/7, 0, 0)", "equivalent_wavevectors": 6, "frequency_cm-1": 46, "speed_km_per_s": 5.7, "lifetime_ps": 5.8, "percent_of_heat": 3.8}, {"branch": 2, "at": "q = (1/7, 0, 1/9)", "equivalent_wavevectors": 12, "frequency_cm-1": 37, "speed_km_per_s": 3.8, "lifetime_ps": 7.7, "percent_of_heat": 3.5}, {"branch": 2, "at": "q = (0, 0, 1/9)", "equivalent_wavevectors": 2, "frequency_cm-1": 17, "speed_km_per_s": 2.9, "lifetime_ps": 73, "percent_of_heat": 3.2}, {"branch": 1, "at": "q = (0, 0, 1/9)", "equivalent_wavevectors": 2, "frequency_cm-1": 17, "speed_km_per_s": 2.9, "lifetime_ps": 72, "percent_of_heat": 3.1}, {"branch": 1, "at": "q = (2/7, 1/7, 1/9)", "equivalent_wavevectors": 24, "frequency_cm-1": 46, "speed_km_per_s": 3.8, "lifetime_ps": 4.1, "percent_of_heat": 2.8}, {"branch": 1, "at": "q = (2/7, 1/7, 0)", "equivalent_wavevectors": 12, "frequency_cm-1": 44, "speed_km_per_s": 4.7, "lifetime_ps": 3.8, "percent_of_heat": 2.0}], "heat_capacity_weighted_anharmonic_linewidth_percent_of_frequency": 3.7, "that_linewidth_without_four_phonon_scattering_percent": 2.4, "cubic_forces_at_classical_thermal_displacements_percent_of_harmonic": 19, "four_phonon_percent_of_heat_carrying_phonons_scattering": 17, "tunnelling_percent_of_conductivity": 17}, "structure": {"cell": {"a": 7.239, "c": 6.464}, "sites": [["La", "3c", 0.5, 0, 0], ["P", "3d", 0.5, 0, 0.5], ["O", "12k", 0.136, 0.4477, 0.3121]], "relaxed_in": "r²SCAN", "starting_structure": "a calculated one from the Materials Project"}, "ground_state": {"method": "r²SCAN", "program": "dft", "energy_above_hull_meV_per_atom": 36, "magnetic_order": "none"}, "notes_on_the_results": {"notes": ["The conductivity would be 22% higher without four-phonon scattering, and unchanged in the relaxation-time approximation.", "Our own correction for the longest sound waves, which phono3py's mesh samples poorly, gives 10% of the conductivity.", "Tunnelling isn't calculated again for the mean values without four-phonon scattering, with one isotope of each element and in grains, but is held at 0.39 W/(m K).", "By the fitted force constants, the lowest optical mode at Γ is 32 cm⁻¹, moving the atoms mostly perpendicular to c, with 41% of its kinetic energy on La, 39% on O and 20% on P; and the lowest mode of the waves that double the cell, at M, is 22 cm⁻¹, moving the atoms mostly perpendicular to c, with 55% of its kinetic energy on La, 30% on O and 15% on P. Under 40 cm⁻¹ the fit can be off by tens of cm⁻¹, and can hide a weak instability.", "A separate calculation of its harmonic spectrum, by frozen waves, found no imaginary mode at its own wavevectors.", "The remaining notes are on the crystal's structure and ground state.", "The crystal lies 36 meV per atom above another structure of this formula, a measured one (COD 9001647) in space group P2_1/c."]}, "run_times": {"this_property": ["Drawing of randomly displaced supercells: 2 s on 4 vCPUs (AMD EPYC).", "r²SCAN single point, 64 runs: from 9 s (90 atoms, 2 k-points) to 30 s (90 atoms, 4 k-points) on 16 vCPUs, summing to 16 min.", "r²SCAN single point, 18 runs: from 16 s (54 atoms, 2 k-points) to 24 s (54 atoms, 4 k-points) on 4 vCPUs (AMD EPYC), summing to 6.2 min.", "r²SCAN DFPT permittivity and Born charges with their ground state (18 atoms, 4×4×4 k-mesh, further k-points of its own for the field's response): 13 s on 16 vCPUs (AMD EPYC).", "phono3py and FourPhonon, phonon Boltzmann transport with three-phonon scattering and randomly sampled four-phonon processes, after a fit of force constants to given forces (18 atoms, 441 three-phonon q-points): 2.1 min on 16 vCPUs (Intel Xeon).", "Together these used 5.2 vCPU-hours."]}}